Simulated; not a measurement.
{"formula": "MoB2", "space_group": "P6/mmm", "property": "plasma frequency and Fermi velocity", "method": {"name": "r²SCAN", "program": "The DFT code and BoltzTraP2 26.3.1", "known_error": "In our tests on 28 metals, its plasma frequencies missed the measured ones by 13% in the median and were mostly too high, most of all in the magnets Fe and FeSn, at 1.7 and 2.6 times the measured."}, "notes": ["BoltzTraP2 interpolated the bands from 572 irreducible k-points. The sums over the Fermi surface are at 300 K, without spin–orbit coupling. The plasma frequency is Drude's, unscreened. All electrons are taken to have one mean free path λ, which isn't calculated. Correlations that make electrons heavier are left out.", "The remaining notes are on the crystal's structure and ground state.", "A real form can lie above another if it is made at high pressure or temperature. DFT can also misrank two forms, as r²SCAN puts rutile above anatase, and hcp Co above bcc."], "structure": {"cell": {"a": 3.017, "c": 3.324}, "sites": [["Mo", "1a", 0, 0, 0], ["B", "2d", "1/3", "2/3", 0.5]], "relaxed_in": "r²SCAN", "starting_structure": "a calculated one from the Materials Project"}, "values": {"plasma_frequency_eV": 8.46, "rms_fermi_velocity_1e5_m_per_s": 6.96, "resistivity_times_mean_free_path_1e-16_ohm_m2": 5.14, "lowest_plasma_frequency_eV": 8.13, "highest_plasma_frequency_eV": 9.08, "resistivity_times_mean_free_path_along_best_axis_1e-16_ohm_m2": 4.54, "resistivity_times_mean_free_path_along_worst_axis_1e-16_ohm_m2": 5.51}, "ground_state": {"method": "r²SCAN", "program": "dft", "energy_above_hull_meV_per_atom": 178, "magnetic_order": "none"}, "notes_on_the_results": {"notes": ["The plasma frequency is 8.13 eV in the ab plane and 9.08 along c, with a root mean square of 8.46.", "The resistivity times λ is 5.51 × 10⁻¹⁶ Ω m² in the ab plane and 4.54 along c, with a harmonic mean of 5.14.", "The remaining notes are on the crystal's structure and ground state.", "The crystal lies 178 meV per atom above another structure of this formula, one from the Materials Project in space group R-3m."]}, "run_times": {"this_property": ["r²SCAN single point with band energies, 3 runs (3 atoms, 2,028 k-points): from 3 s (bands at 216 k-points) to 5 s (bands at 572 k-points) on 4 vCPUs (Intel Xeon), summing to 11 s.", "BoltzTraP2, band interpolation and Boltzmann transport, 2 runs (3 atoms, 4 bands): 14 s (216 irreducible k-points) and 14 s (572 irreducible k-points) on 4 vCPUs (AMD EPYC).", "Together these used 2.6 vCPU-minutes."]}}